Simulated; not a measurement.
{"formula": "Mn2ZrS4", "space_group": "P4_122", "property": "phonon spectrum", "method": {"name": "harmonic phonons by finite displacements in r²SCAN", "program": "The DFT code for the forces and phonopy 4.13 for the interpolation, with our own scripts for the force constants and sums", "known_error": "In our tests of r²SCAN on magnetic insulators, mostly with a U, the highest optical frequency at Γ, without any longitudinal shift, was typically 1% from the measured one and at worst 35% (17 crystals), and the entropy, which lacks the spins' part, up to 22% too low (4)."}, "notes": ["The force constants are from frozen waves at 6 distinct wavevectors, on a superlattice that is at least 14 Å across.", "The LO–TO splitting is from Born charges and ε∞ found by perturbation theory with PBEsol+U, on the crystal as relaxed in PBEsol+U, with a U of 3.9 eV on Mn, so the longitudinal modes and the highest frequency are less sure than the rest.", "The optical frequencies at Γ are without the shift of the longitudinal modes.", "The sums over the modes are given whether or not the crystal survives to each temperature, and leave out anharmonicity, thermal expansion and the spins' part.", "The forces are those of its calculated ferrimagnetic order at 0 K.", "An instability between the calculated wavevectors could be missed, as could a weak one to a uniform strain.", "The Debye temperature is that of a Debye spectrum with the same mean frequency, and can lie far from the usual one, which rests on the sound waves.", "The dispersion's lines are in the reciprocal axes of the conventional cell, and run from Γ up to the wave that doubles the primitive cell. A point with * is interpolated, which is least sure for the lowest branches, and can make a real mode imaginary. At ζ = 0 the longitudinal modes have their shift for that direction.", "The remaining notes are on the crystal's structure and ground state.", "r²SCAN can choose the wrong magnetic order, or give one to a crystal that really has none."], "caution": "The crystal's structure or ground state is in some doubt; see the notes after the results.", "structure": {"cell": {"a": 7.469, "c": 10.508}, "sites": [["Mn", "4a", 0, 0.2458, 0], ["Mn", "4c", 0.2497, 0.2497, 0.375], ["Zr", "4b", 0.5, 0.2336, 0], ["S", "8d", 0.0104, 0.2484, 0.7558], ["S", "8d", 0.2534, 0.4857, 0.9942]], "relaxed_in": "r²SCAN", "starting_structure": "a calculated one from the Alexandria database"}, "values": {"has_imaginary_modes": false, "highest_frequency_cm-1": 378, "optical_frequencies_at_gamma_cm-1": [60, 62, 70, 70, 70, 73, 75, 76, 87, 87, 91, 93, 93, 94, 97, 102, 102, 104, 122, 122, 123, 128, 130, 130, 136, 152, 152, 165, 169, 170, 170, 170, 176, 178, 178, 179, 187, 191, 192, 194, 194, 197, 199, 200, 200, 212, 214, 214, 214, 233, 240, 240, 242, 244, 244, 245, 245, 247, 259, 268, 268, 273, 276, 276, 284, 303, 306, 310, 311, 311, 314, 320, 320, 321, 338, 338, 342, 352, 364, 364, 367], "highest_longitudinal_frequency_at_gamma_cm-1": 377, "frequencies_at_zone_boundary_cm-1": {"X": [43, 49, 57, 63, 68, 68, 71, 71, 76, 79, 81, 86, 91, 91, 92, 94, 95, 100, 101, 104, 107, 116, 125, 126, 139, 141, 142, 151, 152, 159, 160, 163, 169, 171, 171, 171, 174, 174, 183, 183, 185, 187, 189, 194, 204, 206, 208, 209, 209, 216, 219, 222, 229, 230, 238, 241, 242, 242, 246, 247, 248, 257, 271, 273, 274, 277, 283, 286, 303, 305, 306, 313, 313, 318, 326, 327, 332, 333, 347, 354, 355, 361, 366, 378], "Z": [43, 43, 44, 44, 69, 69, 70, 70, 78, 78, 78, 78, 89, 89, 90, 90, 94, 94, 97, 97, 100, 100, 124, 124, 124, 124, 137, 137, 154, 154, 171, 171, 177, 177, 178, 178, 183, 183, 184, 184, 188, 188, 195, 195, 199, 199, 200, 200, 214, 214, 222, 222, 236, 236, 238, 238, 245, 245, 252, 252, 260, 260, 260, 260, 274, 274, 283, 283, 305, 305, 312, 312, 314, 314, 324, 324, 345, 345, 348, 348, 351, 351, 369, 369], "R": [48, 48, 51, 51, 64, 64, 68, 68, 73, 73, 85, 85, 89, 89, 92, 92, 99, 99, 107, 107, 118, 118, 132, 132, 143, 143, 149, 149, 153, 153, 156, 156, 165, 165, 171, 171, 178, 178, 180, 180, 189, 189, 195, 195, 196, 196, 204, 204, 214, 214, 222, 222, 228, 228, 237, 237, 242, 242, 251, 251, 253, 253, 272, 272, 276, 276, 282, 282, 304, 304, 307, 307, 316, 316, 329, 329, 337, 337, 343, 343, 361, 361, 373, 373], "M": [61, 61, 61, 63, 68, 71, 71, 72, 77, 82, 84, 84, 94, 96, 96, 102, 102, 105, 105, 107, 127, 127, 129, 130, 138, 138, 138, 141, 154, 155, 160, 160, 166, 166, 167, 170, 176, 180, 180, 186, 187, 191, 191, 194, 197, 206, 206, 211, 211, 214, 214, 217, 236, 240, 240, 240, 242, 245, 245, 247, 248, 264, 265, 265, 279, 283, 283, 299, 300, 306, 309, 309, 311, 311, 321, 335, 336, 338, 340, 340, 345, 362, 362, 378], "A": [61, 61, 69, 69, 70, 70, 77, 77, 77, 77, 77, 77, 89, 89, 94, 94, 108, 108, 111, 111, 124, 124, 131, 131, 140, 140, 146, 146, 150, 150, 162, 162, 167, 167, 173, 173, 177, 177, 180, 180, 184, 184, 188, 188, 204, 204, 207, 207, 208, 208, 226, 226, 234, 234, 241, 241, 242, 242, 246, 246, 249, 249, 273, 273, 279, 279, 291, 291, 304, 304, 304, 304, 319, 319, 322, 322, 341, 341, 343, 343, 350, 350, 374, 374]}, "dispersion_cm-1": {"(ζ, 0, 0)": {"ζ = 0": [0, 0, 0, 60, 62, 70, 70, 70, 73, 75, 76, 87, 87, 91, 93, 93, 94, 97, 102, 103, 104, 122, 122, 123, 128, 131, 131, 136, 152, 154, 165, 169, 170, 170, 170, 176, 178, 179, 187, 191, 191, 192, 194, 197, 199, 200, 200, 206, 212, 214, 214, 226, 233, 240, 240, 242, 244, 245, 245, 246, 247, 259, 268, 273, 276, 276, 284, 286, 303, 306, 310, 311, 314, 320, 320, 321, 337, 338, 342, 349, 352, 364, 367, 377], "ζ = 1/4*": [23, 33, 58, 58, 66, 69, 69, 71, 75, 76, 80, 81, 87, 89, 91, 93, 94, 99, 100, 104, 104, 121, 126, 127, 131, 136, 139, 145, 152, 154, 159, 161, 167, 170, 175, 175, 180, 181, 182, 184, 190, 192, 195, 195, 200, 201, 203, 209, 210, 213, 219, 226, 229, 235, 238, 241, 243, 245, 245, 246, 247, 258, 272, 272, 274, 276, 283, 287, 303, 306, 307, 312, 313, 319, 322, 327, 333, 336, 348, 349, 353, 362, 367, 377], "ζ = 1/2": [43, 49, 57, 63, 68, 68, 71, 71, 76, 79, 81, 86, 91, 91, 92, 94, 95, 100, 101, 104, 107, 116, 125, 126, 139, 141, 142, 151, 152, 159, 160, 163, 169, 171, 171, 171, 174, 174, 183, 183, 185, 187, 189, 194, 204, 206, 208, 209, 209, 216, 219, 222, 229, 230, 238, 241, 242, 242, 246, 247, 248, 257, 271, 273, 274, 277, 283, 286, 303, 305, 306, 313, 313, 318, 326, 327, 332, 333, 347, 354, 355, 361, 366, 378]}, "(ζ, ζ, 0)": {"ζ = 0": [0, 0, 0, 60, 62, 70, 70, 70, 73, 75, 76, 87, 87, 91, 93, 93, 94, 97, 102, 103, 104, 122, 122, 123, 128, 131, 131, 136, 152, 154, 165, 169, 170, 170, 170, 176, 178, 179, 187, 191, 191, 192, 194, 197, 199, 200, 200, 206, 212, 214, 214, 226, 233, 240, 240, 242, 244, 245, 245, 246, 247, 259, 268, 273, 276, 276, 284, 286, 303, 306, 310, 311, 314, 320, 320, 321, 337, 338, 342, 349, 352, 364, 367, 377], "ζ = 1/4*": [44, 45, 62, 67, 69, 69, 71, 72, 74, 79, 82, 83, 83, 93, 93, 93, 94, 97, 102, 104, 108, 123, 128, 128, 130, 138, 143, 151, 152, 156, 157, 158, 163, 171, 172, 174, 181, 183, 185, 186, 188, 189, 192, 196, 198, 202, 204, 208, 211, 213, 221, 221, 229, 239, 240, 241, 243, 244, 244, 246, 246, 258, 265, 273, 276, 279, 282, 293, 303, 305, 308, 311, 312, 315, 327, 328, 331, 339, 346, 346, 352, 363, 365, 377], "ζ = 1/2": [61, 61, 61, 63, 68, 71, 71, 72, 77, 82, 84, 84, 94, 96, 96, 102, 102, 105, 105, 107, 127, 127, 129, 130, 138, 138, 138, 141, 154, 155, 160, 160, 166, 166, 167, 170, 176, 180, 180, 186, 187, 191, 191, 194, 197, 206, 206, 211, 211, 214, 214, 217, 236, 240, 240, 240, 242, 245, 245, 247, 248, 264, 265, 265, 279, 283, 283, 299, 300, 306, 309, 309, 311, 311, 321, 335, 336, 338, 340, 340, 345, 362, 362, 378]}, "(0, 0, ζ)": {"ζ = 0": [0, 0, 0, 60, 62, 70, 70, 70, 73, 75, 79, 87, 87, 91, 93, 93, 96, 97, 102, 102, 104, 122, 122, 124, 128, 131, 131, 136, 152, 152, 165, 169, 170, 170, 170, 176, 178, 178, 187, 190, 191, 192, 194, 194, 197, 200, 200, 202, 214, 214, 214, 233, 240, 240, 242, 244, 244, 245, 245, 245, 255, 259, 268, 268, 273, 276, 276, 284, 306, 310, 311, 311, 314, 320, 320, 320, 338, 338, 342, 352, 357, 364, 364, 367], "ζ = 1/4*": [23, 24, 39, 56, 58, 69, 70, 71, 73, 74, 83, 83, 90, 90, 93, 95, 96, 96, 97, 99, 103, 109, 122, 124, 126, 130, 133, 136, 151, 159, 161, 173, 174, 175, 176, 176, 177, 180, 183, 188, 191, 193, 194, 194, 198, 199, 200, 201, 213, 215, 217, 229, 237, 239, 239, 240, 243, 246, 249, 250, 256, 258, 265, 265, 273, 274, 280, 284, 305, 308, 312, 312, 313, 316, 321, 325, 341, 341, 344, 350, 355, 358, 367, 368], "ζ = 1/2": [43, 43, 44, 44, 69, 69, 70, 70, 78, 78, 78, 78, 89, 89, 90, 90, 94, 94, 97, 97, 100, 100, 124, 124, 124, 124, 137, 137, 154, 154, 171, 171, 177, 177, 178, 178, 183, 183, 184, 184, 188, 188, 195, 195, 199, 199, 200, 200, 214, 214, 222, 222, 236, 236, 238, 238, 245, 245, 252, 252, 260, 260, 260, 260, 274, 274, 283, 283, 305, 305, 312, 312, 314, 314, 324, 324, 345, 345, 348, 348, 351, 351, 369, 369]}}, "density_of_states": {"bin_width_cm-1": 20, "percent_of_modes": [0, 1, 3, 8, 9, 4, 5, 6, 8, 10, 6, 6, 8, 5, 2, 7, 4, 4, 3]}, "mean_frequency_cm-1": 197, "mean_frequency_by_element_cm-1": {"Mn": 147, "Zr": 143, "S": 235}, "debye_temperature_of_the_mean_frequency_K": 377, "widest_gap_cm-1": 0, "zero_point_energy_meV_per_atom": 36.6, "vibrational_free_energy_meV_per_atom": {"50 K": 36, "100 K": 33, "200 K": 16, "298 K": -11, "600 K": -135, "1000 K": -360}, "vibrational_entropy_J_per_K_mol_atoms": {"50 K": 3.0, "100 K": 9.7, "200 K": 21.9, "298 K": 30.7, "600 K": 47.3, "1000 K": 59.9}, "isochoric_heat_capacity_J_per_K_mol_atoms": {"50 K": 6.0, "100 K": 13.8, "200 K": 20.7, "298 K": 22.9, "600 K": 24.4, "1000 K": 24.7}, "isochoric_specific_heat_at_298_K_J_per_g_K": 0.486, "mean_on_site_force_constant_N_per_m": {"Mn": 86, "Zr": 151, "S": 117}, "rms_displacement_along_one_axis_at_298_K_Å": {"Mn": 0.111, "Zr": 0.105, "S": 0.1}, "rms_displacement_along_one_axis_at_0_K_Å": {"Mn": 0.051, "Zr": 0.043, "S": 0.053}, "rms_displacement_by_axis_at_298_K_Å": {"Mn": {"c": 0.112, "perpendicular to c": 0.111}, "Zr": {"c": 0.106, "perpendicular to c": 0.104}, "S": {"c": 0.1, "perpendicular to c": 0.1}}}, "ground_state": {"method": "r²SCAN", "program": "dft", "energy_above_hull_meV_per_atom": 21, "magnetic_order": "ferrimagnetic"}, "notes_on_the_results": {"notes": ["The zone's boundary is listed only where a wave doubles the cell. The softest mode there has 41% of its kinetic energy on Zr, 34% on S and 24% on Mn, and moves the atoms mostly perpendicular to c. Zr moves furthest.", "The spectrum has no gap wider than 6 cm⁻¹.", "The remaining notes are on the crystal's structure and ground state.", "Without a U, the gap in r²SCAN of a compound with moments on an open d shell can be several times too narrow."]}, "run_times": {"this_property": ["r²SCAN single point, 101 runs (spin-polarised): from 40 s (28 atoms, 128 k-points) to 12 min (56 atoms, 64 k-points) on 16 vCPUs, summing to 6.3 h.", "PBEsol+U single point, 3 runs (28 atoms, spin-polarised): from 23 s (3×3×3 k-mesh) to 74 s (64 k-points) on 4 vCPUs, summing to 2.1 min.", "PBEsol+U search for the lowest filling of the orbitals (28 atoms, 4 k-points, spin-polarised, light settings): 23 s on 4 vCPUs (Intel Xeon).", "PBEsol+U relaxation (28 atoms, 36 k-points, spin-polarised, 5 steps): 28 s on 16 vCPUs (AMD EPYC).", "PBEsol+U single point with band energies, 2 runs (28 atoms, 64 k-points, spin-polarised): 27 s (bands at 5 k-points) and 59 s (bands at 64 k-points) on 16 vCPUs (AMD EPYC).", "PBEsol+U DFPT permittivity and Born charges with their ground state (28 atoms, 64 k-points, further k-points of its own for the field's response, spin-polarised): 2.7 min on 16 vCPUs (AMD EPYC).", "phonopy, phonon spectrum and thermal properties from given force constants (28 atoms): 7 s on 4 vCPUs (Intel Xeon).", "phonopy, phonon density of states from given force constants (28 atoms): 2 s on 4 vCPUs (Intel Xeon).", "phonopy, phonon dispersion from given force constants (28 atoms): 2 s on 4 vCPUs (Intel Xeon).", "Together these used 102 vCPU-hours."]}}